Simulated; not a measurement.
{"formula": "Cu2CdO4", "space_group": "I4_1/a", "property": "electronic permittivity and Born charges", "method": {"name": "HSE06 perturbation theory, with the ions held, on the structure from r²SCAN", "program": "dft", "known_error": "In our tests of HSE06 on 19 crystals without moments, the electronic permittivity was typically 2% from the measured one, and at worst 35% too low."}, "notes": ["The indices and the reflectance, at normal incidence, hold well below the gap and above the vibrations, and the polarisability is by Clausius and Mossotti's relation. A single permittivity is a mean over directions, and the single index and the reflectance follow from the mean electronic permittivity. The principal indices are listed lowest first, and the birefringence is their spread.", "Tensors have x along a and y in the plane of a and b, and a Born tensor is that of the atom at its site's listed position, with a row for each direction of the field.", "The structure's stability wasn't tested in HSE06.", "The remaining notes are on the crystal's structure and ground state.", "The gap of an oxide of Zn, Cd, In or tetravalent Sn in r²SCAN is often half the real one."], "caution": "Some of these results are doubtful; see the notes after them.", "values": {"electronic_permittivity": 7.29, "refractive_index": 2.7, "principal_refractive_indices": [2.481, 2.481, 3.092], "birefringence": 0.611, "reflectance_below_the_gap": 0.211, "electronic_polarisability_Å3_per_formula_unit": 12.1, "electronic_permittivity_tensor": [[6.15, 0, 0], [0, 6.15, 0], [0, 0, 9.56]], "born_charges_e": [{"site": "Cu", "mean": 1.97, "tensor": [[2.4, 0.53, -0.14], [0.54, 1.02, 0.66], [0.67, 0.41, 2.48]]}, {"site": "Cd", "mean": 2.66, "tensor": [[2.73, -0.06, 0], [0.06, 2.73, 0], [0, 0, 2.53]]}, {"site": "O", "mean": -1.65, "tensor": [[-1.39, 0.36, 0.57], [0.32, -1.69, -0.65], [0.62, -0.63, -1.87]]}]}, "structure": {"origin_choice": 2, "cell": {"a": 5.648, "c": 9.358}, "sites": [["Cu", "8c", 0, 0, 0], ["Cd", "4b", 0, 0.25, 0.625], ["O", "16f", 0.1424, 0.0284, 0.8252]], "relaxed_in": "r²SCAN", "starting_structure": "a calculated one from the Materials Project"}, "ground_state": {"method": "r²SCAN", "program": "dft", "energy_above_hull_meV_per_atom": 0, "magnetic_order": "none"}, "notes_on_the_results": {"notes": ["Where the gap without exact exchange is narrow or closed, as it is here, HSE06's electronic permittivity can be far off."]}, "run_times": {"this_property": ["HSE06 single point (14 atoms, 4×4×4 k-mesh): 40 s on 16 vCPUs (AMD EPYC).", "HSE06 DFPT permittivity and Born charges with their ground state (14 atoms, 4×4×4 k-mesh): 11 min on 16 vCPUs (AMD EPYC).", "Together these used 3.2 vCPU-hours."]}}